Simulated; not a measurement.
{"formula": "C7H4N2O2Se", "space_group": "P2_1", "property": "refractive index and optical absorption", "method": {"name": "r²SCAN+rVV10 by independent particles, moved to HSE06's gap, without excitons, local fields, phonons or spin–orbit coupling", "program": "dft", "known_error": "In our tests on three crystals of molecules or rare-gas atoms the refractive index was 6 to 9% too high, partly because their relaxed cells are denser than the measured ones."}, "notes": ["Local fields, which are strong in a molecule or a molecular ion, would lower the index most along its bonds, and can halve the birefringence, though they hardly changed a carbonate's.", "The onsets rest on HSE06's gap, which is too narrow in such crystals, and leave out excitons, which lower a real edge and so take back much of that error, or reverse it. In our two tests, that gap lay 0.3 and 0.4 eV above the measured edge of absorption.", "Coordinates of k are in the reciprocal axes of the conventional cell."], "caution": "Some of these results are doubtful; see the notes after them.", "structure": {"cell": {"a": 3.828, "b": 6.843, "c": 14.364, "beta": 98.74}, "sites": [["C", "2a", -0.0223, -0.001, 0.2552], ["C", "2a", -0.0067, 1, 0.1589], ["C", "2a", 0.1066, 0.8429, 0.3119], ["C", "2a", 0.1418, 0.8432, 0.119], ["C", "2a", 0.2564, 0.6826, 0.2732], ["C", "2a", 0.2722, 0.6865, 0.1761], ["C", "2a", 0.324, 0.5548, 0.4594], ["H", "2a", 0.1126, 0.622, 0.8843], ["H", "2a", 0.1384, 0.6203, 0.7122], ["H", "2a", 0.0881, 0.8483, 0.3862], ["H", "2a", 0.1647, 0.8392, 0.0449], ["O", "2a", 0.4567, 0.5325, 0.0492], ["O", "2a", 0.4439, 0.8912, 0.8144], ["N", "2a", 0.2596, 0.6031, 0.5323], ["N", "2a", 0.4353, 0.5285, 0.1333], ["Se", "2a", 0.4404, 0.4612, 0.3462]], "relaxed_in": "r²SCAN+rVV10", "starting_structure": "a measured one from the Crystallography Open Database"}, "values": {"refractive_index_at_long_wavelengths": 1.95, "electronic_permittivity": 3.79, "refractive_index_at_589_nm": 2.08, "refractive_index_at_589_nm_by_polarisation": {"nearly perpendicular to the bc plane": 1.69, "along b": 2.05, "at 4° from c": 2.43}, "birefringence_at_long_wavelengths": 0.567, "birefringence_at_589_nm": 0.743, "abbe_number": 6.0, "onset_of_direct_absorption_at_1_per_μm_eV": 2.8, "onset_above_band_gap_eV": 0.11, "onset_of_direct_absorption_at_10_per_μm_eV": 2.81, "direct_absorption_at_589_nm_per_μm": 0, "efficiency_of_an_ideal_solar_cell_0.5_μm_thick_by_direct_absorption_percent": 6.0}, "ground_state": {"method": "r²SCAN+rVV10", "program": "dft", "energy_above_hull_meV_per_atom": 512, "magnetic_order": "none"}, "notes_on_the_results": {"notes": ["Every transition is moved up by 0.71 eV, which makes the least direct gap 2.80 eV, as in HSE06. The band gap in HSE06 is 2.69 eV, and without phonons nothing is absorbed between the two.", "The transition across r²SCAN+rVV10's least direct gap, at a point near k = (0, 0.35, 0), is weak: its Kane energy 2|p|²/m is 0.15 eV, as a mean over polarisations. Several states lie at each end, and the Kane energy is summed over those at one end. The first transition at that point whose mean Kane energy is 1 eV or more lies 1.73 eV higher. But absorption is strong just above that gap, so the transition across the least direct gap doesn't describe the edge.", "Some polarisation reaches 1 per μm at 2.80 eV, but from 3.59 to 3.94 eV none does, and only at 4.02 eV do they all. The first polarisation lies along c and the last at 41° from c, 42° apart. In between, the strongest absorption falls back to 0.00 per μm, at 3.70 eV.", "Up to 10 eV, the mean ε₂, smoothed by 0.1 eV, has 8 peaks, of which the lowest in energy and the most prominent are 2.4 at 3.3 eV, 4.5 at 4.2 eV, 3.5 at 6.1 eV and 4.2 at 6.9 eV.", "Sunlight (AM1.5G) offers 4.1 mA/cm² above the band gap of 2.69 eV, of which a film 500 nm thick on a mirror, with no reflection at its front, absorbs 2.8 by direct transitions. With only the radiative loss of a perfect absorber with that gap, a film's efficiency would be 6.0%.", "A weaker band lies below the main absorption, and the onset at 1 per μm may be either's.", "The remaining notes are on the crystal's structure and ground state.", "Its volume ends 7% smaller than in the measured structure from which it began. The calculation leaves out thermal and zero-point expansion.", "In our tests on crystals of molecules, so narrow a gap in r²SCAN+rVV10 was typically 25 to 40% narrower than HSE06's, which may itself be too narrow."]}, "run_times": {"this_property": ["HSE06 single point with band energies (32 atoms, 24 k-points, bands at 6 k-points): 67 s on 16 vCPUs (Intel Xeon).", "r²SCAN+rVV10 single point with independent-particle optics (32 atoms, 48 k-points, 12-point k-mesh for the optics, 155 bands, k·p interpolation between the k-points): 36 s on 16 vCPUs (Intel Xeon).", "r²SCAN+rVV10 single point with independent-particle optics (32 atoms, 48 k-points, 1 k-point for the optics, 44 empty bands): 34 s on 16 vCPUs (Intel Xeon).", "Together these used 37 vCPU-minutes."]}}